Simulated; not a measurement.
{"formula": "Ti4Ni2O", "space_group": "Fd-3m", "property": "relaxed structure and ground state", "method": {"name": "r²SCAN", "program": "dft", "in_general": "The crystal is relaxed with density functional theory in a plane-wave PAW code, using r²SCAN, a meta-GGA functional, with spin. DFT starts from a learned potential's guess (PET-MAD or PET-OMat) where that lies near the starting structure, and from the starting structure too where the guess goes far. A few collinear magnetic orders are tried wherever a moment survives, and the relaxation keeps the starting symmetry unless such an order lowers it. All this is at 0 K, for perfectly ordered crystals, without zero-point energy, spin–orbit coupling, a Hubbard U or long-range dispersion forces.", "caveats": ["In our tests r²SCAN made most magnetic metals' net moments too large, a few by over half. A weak moment can be several times too large, and even a large one may not be real."]}, "notes": ["In our tests r²SCAN made most magnetic metals' net moments too large, a few by over half. A weak moment can be several times too large, and even a large one may not be real."], "values": {"volume_Å3_per_atom": 12.83, "density_g_per_cm3": 6.01, "formation_energy_eV_per_atom": -1.146, "cohesive_energy_eV_per_atom": 5.56, "band_gap_eV": 0.0, "magnetic_order": "ferromagnetic", "net_spin_moment_μB_per_formula_unit": 3.1, "largest_atomic_spin_moment_μB": 0.46}, "structure": {"origin_choice": 2, "cell": {"a": 11.285}, "sites": [["Ti", "16c", 0, 0, 0], ["Ti", "48f", 0.4416, 0.125, 0.125], ["Ni", "32e", 0.207, 0.207, 0.207], ["O", "16d", 0.5, 0.5, 0.5]], "relaxed_in": "r²SCAN", "starting_structure": "a measured one from the Crystallography Open Database", "before_relaxation": {"space_group": "Fd-3m", "origin_choice": 2, "cell": {"a": 11.328}, "sites": [["Ti", "16c", 0, 0, 0], ["Ti", "48f", 0.437, 0.125, 0.125], ["Ni", "32e", 0.209, 0.209, 0.209], ["O", "16d", 0.5, 0.5, 0.5]]}}, "measured": ["Measured at an unlisted temperature: a = 11.328 Å (Transactions of the Metallurgical Society of AIME 227, 674, 1963; COD 1527849). The relaxed volume is 1.1% smaller. In the measured cell, the relaxed fractional coordinates put every atom within 0.06 Å of its measured place."], "notes_on_the_results": {"notes": ["Relaxed Ti₄Ni₂O: space group Fd-3m, 28 atoms in the primitive cell, 12.83 Å³ per atom, 6.01 g/cm³", "Neighbours: Ti1 has 6 Ni at 2.43 Å and 6 Ti at 2.94 Å [icosahedron]. Ti2 has 2 O at 2.10 Å (143° apart), 4 Ni (2 at 2.69 and 2 at 2.95 Å) and 10 Ti (4 at 2.93, 2 at 2.94 and 4 at 3.01 Å). Ni has 9 Ti (3 at 2.43, 3 at 2.69 and 3 at 2.95 Å) and 3 Ni at 2.62 Å. O has 6 Ti at 2.10 Å [OTi₆ octahedron].", "Formation energy: −1.146 eV per atom, from ω-Ti (space group P6/mmm, lower in r²SCAN than its usual form), ferromagnetic fcc Ni (space group Fm-3m) and O₂ molecules.", "Magnetism: ferromagnetic, with a net moment of 3.10 μB per formula unit (μ₀M = 0.402 T). The pairs that O bridges at over 140° are Ti–O–Ti at 4.20 Å (180°). The moments within atomic spheres, whose radii are about 0.4 of each atom's shortest bond and so grow with it, are Ti1 0.09, Ti2 0.46, Ni 0.42 μB.", "This is the lowest state found from 14 collinear starts. On the structure relaxed from parallel spins, rougher runs with fewer k-points give the states these energies in meV per magnetic atom, by the share of pairs that are opposed: parallel, 0; half of Ni–Ni at 2.63 Å, none of Ni–Ti2 at 2.68 Å, none of Ti2–Ti2 at 2.92 Å, 1/4 at 3.02 Å, none at 4.13 Å and 1/4 at 4.20 Å (0.3 μB on Ti and 0.3 μB on Ni), +7.8; none of Ni–Ni at 2.63 Å, 1/5 of Ni–Ti2 at 2.68 Å, half of Ti2–Ti2 at 2.92 Å, 1/8 at 3.02 Å, all at 4.13 Å and 7/10 at 4.20 Å (0.4 μB on only 5/6 of the Ti and 0.3 μB on Ni), +11.3; none of Ti2–Ti2 at 2.92 Å, all at 3.02 Å, none at 4.13 Å and all at 4.20 Å (0.3 μB on Ti and 0.1 μB on Ni), +13.2. With each relaxed and with the full k-points, the best other state lies 6.7 meV per magnetic atom higher. The list leaves out further states, from +21 up. The atoms that count as magnetic here are 3/4 of the Ti and all of the Ni.", "Band gap (r²SCAN): none, so it is a metal. The density of states at the Fermi level, averaged over about 0.1 eV, is 0.64 per eV per atom. Its spin polarisation is 43%, in favour of the majority spin."]}, "run_times": {"this_calculation": ["r²SCAN single point, 2 runs (28 atoms): 23 s (5×5×5 k-mesh, light settings) and 32 s (3×3×3 k-mesh, spin-polarised) on 4 vCPUs (Intel Xeon).", "r²SCAN single point, 9 runs (spin-polarised): from 9 s (28 atoms, 128 k-points, light settings) to 4.5 min (56 atoms, 256 k-points) on 16 vCPUs, summing to 10 min.", "r²SCAN relaxation, 4 runs (spin-polarised, 6 steps): from 35 s to 93 s (both of those: 28 atoms, 5×5×5 k-mesh) on 16 vCPUs, summing to 5.0 min.", "r²SCAN single point, 8 runs (28 atoms, 5×5×5 k-mesh, spin-polarised, light settings): 22 s to 2.2 min each on 16 vCPUs, summing to 8.1 min.", "r²SCAN single point (112 atoms, 32 k-points, spin-polarised, light settings): 48 min on 32 vCPUs (AMD EPYC).", "r²SCAN single point, with its SCF unconverged (112 atoms, 32 k-points, spin-polarised, light settings): 22 min on 16 vCPUs (AMD EPYC).", "r²SCAN single point with band energies (28 atoms, 8×8×8 k-mesh, bands at 47 k-points, spin-polarised): 2.3 min on 16 vCPUs (AMD EPYC).", "Together these used 38 vCPU-hours."]}}